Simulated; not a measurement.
{"formula": "Sr3CuIn3", "space_group": "C2/m", "property": "orbital make-up of the electronic states", "method": {"name": "r²SCAN, with Löwdin's projections of the states", "program": "our DFT code", "known_error": "In our tests on 61 crystals, our DFT code and VASP agreed within 0.05 eV on a centre and 1 point on a share nine times in ten, but another choice of orbitals often changes a share by 10 to 60% of itself, and typically moves a centre by 0.1 eV, or by 0.3 for an early metal's d and 0.7 for a metal's p."}, "notes": ["Our DFT code projects the states on free atoms' orbitals, made orthogonal by Löwdin's method, and our own script averages over energy, so counts and shares are approximate.", "A shell's centre is the mean energy of the middle 80% of its filled states, over all its element's atoms, and its marks are the means around their 10% and 90% points. Its count includes its share of the bonds, so a formally empty shell has one too.", "Energies are from the Fermi level, and states are counted down to −12 eV, or −17 for In 5s and In 5p. A shell may have gaps between its marks, so its centre is a mean and needn't be a level. Weight in a distant band can pull a mark far out, and the centre too.", "Densities of states are of both spins, and are converged to about 5%, except beside narrow peaks and in dips. Those at the Fermi level are averaged over about 0.1 eV, so beside a steep edge they take in its tail.", "The rest of the states lies in shells that aren't named, such as most elements' outer s, or in no orbital, as between the atoms. Most metals' empty p shells aren't projected on, so their neighbours' counts and shares take in part of that weight.", "The empty d shell of Sr is projected on for the shares, and not for the counts.", "The d shell of Sr is wide enough to take in part of the neighbours' states, so its weight at the Fermi level can be too high.", "These states are calculated without spin–orbit coupling, which would split In 5p."], "structure": {"cell": {"a": 12.552, "b": 4.25, "c": 16.942, "beta": 105.83}, "sites": [["Sr", "4i", 0.0064, 0, 0.3893], ["Sr", "4i", 0.1192, 0, 0.9215], ["Sr", "4i", 0.2353, 0, 0.24], ["Cu", "4i", 0.3074, 0, 0.6234], ["In", "4i", 0.3083, 0, 0.459], ["In", "4i", 0.3987, 0, 0.9215], ["In", "4i", 0.4807, 0, 0.7653]], "relaxed_in": "r²SCAN", "starting_structure": "a calculated one from the Alexandria database"}, "values": {"filled_shells": {"Cu 3d": {"electrons_per_atom": 9.8, "centre_eV": -2.83, "lower_mark_eV": -3.1, "upper_mark_eV": -2.5}, "In 5s": {"electrons_per_atom": 1.5, "centre_eV": -5.17, "lower_mark_eV": -7.0, "upper_mark_eV": -2.0}, "In 5p": {"electrons_per_atom": 2.8, "centre_eV": -1.5, "lower_mark_eV": -4.5, "upper_mark_eV": -0.2}}, "states_at_the_fermi_level_per_eV_per_atom": 0.62, "mean_states_per_eV_per_atom_in_ranges_from_the_fermi_level": {"−1.5 to 0 eV": 0.63, "−0.3 to 0 eV": 0.69, "0 to 0.3 eV": 0.41, "0 to 1.5 eV": 0.58}, "shares_at_the_fermi_level_percent": {"In 5p": 55, "Sr 4d": 34, "Cu 3d": 3, "In 5s": 2, "the rest": 6}, "states_at_the_fermi_level_per_eV_per_atom_of_its_element": {"Sr 4d": 0.49, "Cu 3d": 0.12, "In 5s": 0.032, "In 5p": 0.8}}, "ground_state": {"method": "r²SCAN", "program": "our DFT code", "energy_above_hull_meV_per_atom": 50, "magnetic_order": "none"}, "notes_on_the_results": {"notes": ["Within 1.5 eV of the Fermi level the density of states, per eV and atom and averaged over about 0.1 eV, is highest (0.80) at +1.25 eV. Within 1.5 eV of the Fermi level it is lowest (0.36) at +0.20 eV."]}, "run_times": {"this_property": ["Our DFT code, r²SCAN single point with density of states, 2 runs (14 atoms, 9×9×9 k-mesh, 17×17×17 k-mesh for the density of states): 6.2 to 7.9 min each on 16 vCPUs (AMD EPYC).", "Of these, the runs added for the analysis of the shells (methods run: r²SCAN) used 99 vCPU-minutes.", "Of these, the runs added for the analysis of the Fermi level (methods run: r²SCAN) used 2.1 vCPU-hours.", "A calculation may also rest on runs that weren't added for it."]}}